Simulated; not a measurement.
{"formula": "La2NiGa", "space_group": "P2_1/m", "property": "relaxed structure and formation energy", "method": {"name": "r²SCAN", "program": "dft", "known_error": "On alloys and other crystals with few anions or none in our tests, it missed measured formation enthalpies by 0.05 eV per atom and volumes by 1.5% on average. Its competing phases and elements may have used one too. Put on one zero, their energies agreed within 0.13 meV per atom in nine of ten, but about one magnetic run in fifty ended in another state."}, "notes": ["A learned potential took the relaxation's first steps, and DFT finished it. No distortion of lower symmetry was looked for, except any that an order of spins or orbitals brings, so the crystal may be unstable against one.", "The hull is built from a list of measured and predicted phases of these elements, in the same method. Most of those were relaxed by a learned potential and then loosely by DFT, which in a few left the potential's cell as it was.", "In our tests the cohesive energies of 22 transition metals missed by 0.4 eV per atom on average, and a compound carries its elements' errors in proportion.", "The states at the Fermi level are averaged over about 0.1 eV.", "A label such as La1 counts that element's sites, in the structure's order.", "The formation energy is relative to double hcp La, ferromagnetic fcc Ni and α-Ga.", "Our list of phases has no other structure of this formula, so none was compared."], "values": {"formation_energy_eV_per_atom": -0.474, "energy_above_hull_meV_per_atom": 14, "cohesive_energy_eV_per_atom": 4.31, "band_gap_eV": 0.0, "states_at_fermi_level_per_eV_per_atom": 0.85, "unenhanced_sommerfeld_coefficient_mJ_per_K2_per_mol_of_atoms": 1.99, "density_g_per_cm3": 6.74, "volume_Å3_per_atom": 25.01, "magnetic_order": "none", "dimensions_of_bonding": 3, "is_polar": false, "nearest_neighbours_Å": {"Ni–Ga": 2.41, "La–Ni": 2.59}, "neighbours": {"La1": "3 Ni (1 at 2.96 and 2 at 3.59 Å), 4 Ga (1 at 3.07, 1 at 3.14 and 2 at 3.30 Å) and 6 La (2 at 3.38, 2 at 3.75 and 2 at 3.77 Å)", "La2": "4 Ni (1 at 2.59, 1 at 2.99 and 2 at 3.39 Å), 3 Ga (1 at 3.10 and 2 at 3.36 Å) and 6 La (2 at 3.77, 2 at 3.80 and 2 at 3.90 Å)", "Ni": "2 Ga at 2.41 Å and 7 La (1 at 2.59, 2 at 2.96 to 2.99 and 4 at 3.39 to 3.59 Å)", "Ga": "2 Ni at 2.41 Å (136° apart) and 7 La at 3.07 to 3.36 Å"}, "lowest_mixture_of_other_formulas": [{"formula": "La5Ni2Ga3", "space_group": "Cmcm", "share_of_atoms": 0.595, "formation_energy_eV_per_atom": -0.533, "structure_is_by_analogy": true}, {"formula": "La12Ni6Ga", "space_group": "Im-3", "share_of_atoms": 0.226, "formation_energy_eV_per_atom": -0.27, "structure_is_from": "Alexandria"}, {"formula": "LaNiGa", "space_group": "P2_1/c", "share_of_atoms": 0.179, "formation_energy_eV_per_atom": -0.615, "structure_is_from": "the Materials Project"}], "energy_above_that_mixture_meV_per_atom": 14}, "structure": {"cell": {"a": 5.301, "b": 4.476, "c": 8.492, "beta": 96.76}, "sites": [["La", "2e", 0.2175, 0.25, 0.4519], ["La", "2e", 0.7379, 0.25, 0.9006], ["Ni", "2e", 0.1788, 0.25, 0.7974], ["Ga", "2e", 0.6894, 0.25, 0.2609]], "relaxed_in": "r²SCAN", "before_relaxation": {"source": "a calculated one from the Alexandria database", "space_group": "P2_1/m", "cell": {"a": 5.395, "b": 4.473, "c": 8.46, "beta": 98.9}, "sites": [["La", "2e", 0.2179, 0.25, 0.4488], ["La", "2e", 0.735, 0.25, 0.9054], ["Ni", "2e", 0.1738, 0.25, 0.7959], ["Ga", "2e", 0.6782, 0.25, 0.2641]]}}, "notes_on_the_results": {"notes": ["No lower state came from starting with parallel or opposed spins. The first, coarse run had moments, which died in the relaxation."]}, "run_times": {"relaxation_and_ground_state": ["The learned potential PET-OMat, first guess at the structure, which DFT may not use (8 atoms): 13 s on 4 vCPUs (Intel Xeon).", "r²SCAN single point, 7 runs (8 atoms): from 19 s (168 k-points, light settings) to 58 s (168 k-points, spin-polarised, light settings) on 4 vCPUs (AMD EPYC), summing to 4.2 min.", "r²SCAN single point, 5 runs: from 19 s (8 atoms, 480 k-points) to 37 s (16 atoms, 100 k-points, spin-polarised, light settings) on 16 vCPUs (AMD EPYC), summing to 2.3 min.", "r²SCAN relaxation, 2 runs (8 atoms, 210 k-points, spin-polarised, 7 steps): 64 to 71 s each on 16 vCPUs (AMD EPYC).", "r²SCAN single point with band energies (8 atoms, 252 k-points, bands at 327 k-points): 16 s on 16 vCPUs (AMD EPYC).", "Together these used 95 vCPU-minutes."]}}